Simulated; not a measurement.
{"formula": "Cs2ScV3F12", "space_group": "R-3m", "property": "band gap", "method": {"name": "HSE06, without phonons or spin–orbit coupling", "program": "dft", "known_error": "In our tests HSE06 and r²SCAN disagreed on which magnets are half-metals, as on Co₂MnSi and Co₂FeSi, and we have no test of one spin's gap against measurement."}, "notes": ["HSE06 exaggerates a metal's splitting of the spins, and can make a half-metal of one that really has no such gap, or no moments.", "The calculation keeps the crystal's symmetry, so it could miss a gap that needs orbitals or charges to order, or atoms to pair.", "The remaining notes are on the crystal's structure and ground state.", "r²SCAN+U can choose the wrong magnetic order, or give one to a crystal that really has none."], "caution": "The crystal's structure or ground state is in some doubt; see the notes after the results.", "values": {"band_gap_eV": 0.0, "gap_of_one_spin_eV": 9.12, "sizes_of_the_largest_moments_within_atomic_spheres_μB": {"V": 2.03}}, "structure": {"cell": {"a": 7.45, "c": 18.659}, "sites": [["Cs", "6c", 0, 0, 0.379], ["Sc", "3a", 0, 0, 0], ["V", "9d", 0.5, 0, 0.5], ["F", "18h", 0.1292, 0.8708, 0.94], ["F", "18h", 0.1288, 0.8712, 0.191]], "relaxed_in": "r²SCAN+U (U = 1 eV on V)", "starting_structure": "a calculated one from the Alexandria database"}, "ground_state": {"method": "r²SCAN+U", "program": "dft", "energy_above_hull_meV_per_atom": 0, "band_gap_eV": 0.0, "magnetic_order": "ferromagnetic", "kind_of_order_is_decided_in_this_method": false}, "notes_on_the_results": {"notes": ["The bands touch, cross or nearly do, so any gap is under 0.05 eV.", "The band edges aren't followed once the gap has closed, so how far the bands overlap or have crossed is unknown.", "It is a half-metal in HSE06: the minority spin has a gap of 9.12 eV, with the Fermi level about 6.4 eV above the gap's lower edge.", "In r²SCAN+U it is a half-metal too.", "The remaining notes are on the crystal's structure and ground state.", "The magnetic order is undecided, since the lowest states are too close to rank with confidence.", "The crystal comes out as a metal with its U, which suits insulators: a U favours moments, and an order of charges or orbitals that would open a gap can be missed."]}, "run_times": {"this_property": ["HSE06 single point with band energies (18 atoms, 4×4×4 k-mesh, bands at 2 k-points, spin-polarised): 98 s on 16 vCPUs (Intel Xeon).", "HSE06 single point with band energies (18 atoms, 4×4×4 k-mesh, bands at 2 k-points, spin-polarised): 60 s on 32 vCPUs (Intel Xeon).", "PBEsol+U single point, 2 runs (18 atoms, 2×2×2 k-mesh, spin-polarised): 9 to 12 s each on 4 vCPUs (Intel Xeon).", "PBEsol+U search for the lowest filling of the orbitals (18 atoms, 2×2×2 k-mesh, spin-polarised, light settings): 58 s on 4 vCPUs (Intel Xeon).", "Together these used 63 vCPU-minutes."]}}